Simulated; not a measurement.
{"formula": "CaScAu2Si2", "space_group": "P-6m2", "property": "relaxed structure and formation energy", "method": {"name": "r²SCAN", "program": "our DFT code", "known_error": "On alloys and other crystals with few anions or none in our tests, it missed measured formation enthalpies by 0.05 eV per atom and volumes by 1.5% on average. Its competing phases and elements may have used any of our builds. Put on one zero, their energies agreed within 0.13 meV per atom in nine of ten, but about one magnetic run in fifty ended in another state."}, "notes": ["A learned potential took the relaxation's first steps, and DFT finished it. No distortion of lower symmetry was looked for, except any that an order of spins or orbitals brings, so the crystal may be unstable against one.", "The values with spin–orbit coupling rest on a further run, with no atom moved. All the others leave it out. In our tests on six compounds, our DFT code and VASP differed by 0.01 eV per atom on average in the coupling's effect on the formation energy.", "The hull is built from a list of measured and predicted phases of these elements, in the same method. Most of those were relaxed by a learned potential and then loosely by DFT, which in a few left the potential's cell as it was.", "In our tests the cohesive energies of 22 transition metals missed by 0.4 eV per atom on average, and a compound carries its elements' errors in proportion.", "The states at the Fermi level are averaged over about 0.1 eV.", "The formation energy is relative to fcc Ca, hcp Sc (ferromagnetic in r²SCAN, unlike the real metal; the moments lower that metal by about 40 meV per Sc atom), fcc Au and diamond Si.", "Our list of phases has no other structure of this formula, so none was compared."], "structure": {"cell": {"a": 4.297, "c": 7.225}, "sites": [["Ca", "1a", 0, 0, 0], ["Sc", "1b", 0, 0, 0.5], ["Au", "2h", "1/3", "2/3", 0.2598], ["Si", "2i", "2/3", "1/3", 0.3098]], "relaxed_in": "r²SCAN", "before_relaxation": {"source": "a calculated one, made by putting other elements into a structure from the Materials Project or the Crystallography Open Database and relaxing it with the learned potential PET-OMat", "space_group": "P-6m2", "cell": {"a": 4.363, "c": 7.109}, "sites": [["Ca", "1a", 0, 0, 0], ["Sc", "1b", 0, 0, 0.5], ["Au", "2h", "1/3", "2/3", 0.2705], ["Si", "2i", "2/3", "1/3", 0.3122]]}}, "values": {"formation_energy_eV_per_atom": -0.763, "energy_above_hull_meV_per_atom": 11, "cohesive_energy_eV_per_atom": 4.48, "band_gap_eV": 0.0, "states_at_fermi_level_per_eV_per_atom": 0.45, "unenhanced_sommerfeld_coefficient_mJ_per_K2_per_mol_of_atoms": 1.06, "density_g_per_cm3": 7.69, "volume_Å3_per_atom": 19.25, "magnetic_order": "none", "formation_energy_with_spin_orbit_eV_per_atom": -0.792, "band_gap_with_spin_orbit_eV": 0.0, "states_at_fermi_level_with_spin_orbit_per_eV_per_atom": 0.42, "dimensions_of_bonding": 3, "is_polar": false, "nearest_neighbours_Å": {"Au–Si": 2.51, "Sc–Si": 2.84, "Ca–Au": 3.11}, "neighbours": {"Ca": "6 Au at 3.11 Å, 6 Si at 3.34 Å and 2 Sc at 3.61 Å", "Sc": "6 Si at 2.84 Å, 6 Au at 3.03 Å and 2 Ca at 3.61 Å", "Au": "3 Si at 2.51 Å, 3 Sc at 3.03 Å and 3 Ca at 3.11 Å", "Si": "3 Au at 2.51 Å, 1 Si at 2.75 Å, 3 Sc at 2.84 Å and 3 Ca at 3.34 Å"}, "shortest_distances_of_other_pairs_Å": {"Au–Au": 3.47}, "lowest_mixture_of_other_formulas": [{"formula": "CaAuSi", "space_group": "Imm2", "share_of_atoms": 0.5, "formation_energy_eV_per_atom": -0.744, "structure_is_from": "OQMD"}, {"formula": "ScAuSi", "space_group": "P-6m2", "share_of_atoms": 0.5, "formation_energy_eV_per_atom": -0.805, "structure_is_from": "the Materials Project"}], "energy_above_that_mixture_meV_per_atom": 11}, "notes_on_the_results": {"notes": ["No lower state came from starting with parallel or opposed spins."]}, "run_times": {"relaxation_and_ground_state": ["Our DFT code, r²SCAN single point, 10 runs: from 7 s (6 atoms, 320 k-points, light settings) to 31 s (12 atoms, 160 k-points, spin-polarised, light settings) on 4 vCPUs (AMD EPYC), summing to 2.2 min.", "Our DFT code, r²SCAN single point (12 atoms, 256 k-points, spin-polarised, light settings): 19 s on 16 vCPUs (AMD EPYC).", "Our DFT code, r²SCAN relaxation (6 atoms, 486 k-points, 6 steps): 16 s on 4 vCPUs (AMD EPYC).", "Our DFT code, r²SCAN relaxation (6 atoms, 1,008 k-points, 5 steps): 11 s on 16 vCPUs (AMD EPYC).", "Our DFT code, r²SCAN single point with band energies (6 atoms, 486 k-points, bands at 155 k-points): 14 s on 4 vCPUs (AMD EPYC).", "Our DFT code, r²SCAN single point with density of states (6 atoms, 196 k-points, 1,568-point k-mesh for the density of states): 12 s on 4 vCPUs (AMD EPYC).", "Our DFT code, r²SCAN+SOC single point with density of states (6 atoms, 196 k-points, 1,568-point k-mesh for the density of states): 13 s on 16 vCPUs (AMD EPYC).", "Together these used 23 vCPU-minutes."]}}